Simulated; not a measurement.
{"formula": "Sc6AlBi2", "space_group": "P-62m", "property": "relaxed structure and formation energy", "method": {"name": "r²SCAN", "program": "dft", "known_error": "On compounds other than oxides and halides in our tests, it missed measured formation enthalpies by 0.06 eV per atom and volumes by 1.6% on average. Its competing phases and elements may have used any of our builds. Put on one zero, their energies agreed within 0.13 meV per atom in nine of ten, but about one magnetic run in fifty ended in another state."}, "notes": ["A learned potential took the relaxation's first steps, and DFT finished it. No distortion of lower symmetry was looked for, except any that an order of spins or orbitals brings, so the crystal may be unstable against one.", "The hull is built from a list of measured and predicted phases of these elements, in the same method. Most of those were relaxed by a learned potential and then loosely by DFT, which in a few left the potential's cell as it was.", "In our tests the cohesive energies of 22 transition metals missed by 0.4 eV per atom on average, and a compound carries its elements' errors in proportion.", "Without spin–orbit coupling, which lowers free atoms of Tl, Pb, Bi and Po, the cohesive energy is too high.", "The states at the Fermi level are averaged over about 0.1 eV.", "A label such as Sc1 counts that element's sites, in the structure's order.", "The formation energy is relative to hcp Sc (ferromagnetic in r²SCAN, unlike the real metal; the moments lower that metal by about 40 meV per Sc atom), fcc Al and rhombohedral Bi.", "Our list of phases has no other structure of this formula, so none was compared.", "r²SCAN can give a metal moments that are too large, or that the real one lacks, and can choose the wrong order."], "structure": {"cell": {"a": 7.686, "c": 4.253}, "sites": [["Sc", "3f", 0.3996, 0, 0], ["Sc", "3g", 0.7621, 0, 0.5], ["Al", "1a", 0, 0, 0], ["Bi", "2d", "1/3", "2/3", 0.5]], "relaxed_in": "r²SCAN", "before_relaxation": {"source": "a calculated one from the Alexandria database", "space_group": "P-62m", "cell": {"a": 7.848, "c": 4.051}, "sites": [["Sc", "3f", 0.3888, 0, 0], ["Sc", "3g", 0.751, 0, 0.5], ["Al", "1a", 0, 0, 0], ["Bi", "2d", "1/3", "2/3", 0.5]]}}, "values": {"formation_energy_eV_per_atom": -0.549, "energy_above_hull_meV_per_atom": 16, "cohesive_energy_eV_per_atom": 4.14, "band_gap_eV": 0.0, "states_at_fermi_level_per_eV_per_atom": 0.69, "unenhanced_sommerfeld_coefficient_mJ_per_K2_per_mol_of_atoms": 1.63, "density_g_per_cm3": 5.45, "volume_Å3_per_atom": 24.17, "magnetic_order": "ferromagnetic", "kind_of_order_is_decided_in_this_method": true, "net_moment_μB_per_formula_unit": 5.64, "formation_energy_with_spin_orbit_eV_per_atom": -0.529, "band_gap_with_spin_orbit_eV": 0.0, "states_at_fermi_level_with_spin_orbit_per_eV_per_atom": 0.7, "dimensions_of_bonding": 3, "is_polar": false, "nearest_neighbours_Å": {"Sc–Al": 2.8, "Sc–Bi": 3.0}, "neighbours": {"Sc1": "1 Al at 3.07 Å, 4 Bi at 3.17 Å and 6 Sc (4 at 3.42 and 2 at 3.50 Å)", "Sc2": "2 Al at 2.80 Å, 2 Bi at 3.00 Å and 8 Sc (2 at 3.17, 4 at 3.42 and 2 at 3.50 Å)", "Al": "9 Sc (6 at 2.80 and 3 at 3.07 Å) [tricapped trigonal prism]", "Bi": "9 Sc (3 at 3.00 and 6 at 3.17 Å) [tricapped trigonal prism]"}, "lowest_mixture_of_other_formulas": [{"formula": "Sc2Bi", "space_group": "P4/nmm", "share_of_atoms": 0.667, "formation_energy_eV_per_atom": -0.66, "structure_is_by_analogy": true}, {"formula": "Sc2Al", "space_group": "P6_3/mmc", "share_of_atoms": 0.333, "formation_energy_eV_per_atom": -0.376, "structure_is_from": "the Materials Project"}], "energy_above_that_mixture_meV_per_atom": 16}, "notes_on_the_results": {"notes": ["The values with spin–orbit coupling rest on a further run, with no atom moved and the spins started along c. All the others leave it out. In our tests on four compounds of Pb, formation energies lay 0.12 eV per atom below measured enthalpies on average without the coupling, and 0.03 below with it. The coupling's change in the states at the Fermi level is only rough, above all near a band's edge, since its tetrahedra aren't corrected for the bands' curvature."]}, "run_times": {"relaxation_and_ground_state": ["The learned potential PET-MAD, first guess at the structure, which DFT may not use (9 atoms): 15 s on 4 vCPUs (AMD EPYC).", "r²SCAN single point, 11 runs (9 atoms): from 7 s (225 k-points, light settings) to 82 s (576 k-points, spin-polarised) on 4 vCPUs (AMD EPYC), summing to 5.3 min.", "r²SCAN single point, 7 runs (spin-polarised): from 15 s (18 atoms, 5×5×5 k-mesh, light settings) to 2.1 min (18 atoms, 180 k-points, light settings) on 16 vCPUs (AMD EPYC), summing to 5.7 min.", "r²SCAN relaxation, 2 runs (spin-polarised): 19 s (9 atoms, 225 k-points, 6 steps) and 42 s (18 atoms, 135 k-points, 5 steps) on 16 vCPUs (AMD EPYC).", "r²SCAN single point with band energies (9 atoms, 576 k-points, bands at 120 k-points, spin-polarised): 34 s on 16 vCPUs (AMD EPYC).", "r²SCAN single point with density of states (9 atoms, 112 k-points, 896-point k-mesh for the density of states, spin-polarised): 11 s on 16 vCPUs (AMD EPYC).", "r²SCAN+SOC single point with density of states (9 atoms, 112 k-points, 896-point k-mesh for the density of states): 31 s on 16 vCPUs (AMD EPYC).", "Together these used 2.5 vCPU-hours."]}}